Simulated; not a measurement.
{"formula": "Ta2O5", "space_group": "C2/c", "property": "point defect", "of": {"defect": "Mo on Ta's site"}, "method": {"name": "HSE06 supercell at one k-point, with the atoms relaxed from where r²SCAN left them after a search in PBEsol, and corrected for its size", "program": "VASP 6.6.1, with our DFT code for the band gap and the permittivities, and pydefect 0.10.1 for the correction", "known_error": "Twenty donors' levels were 0.13 eV from measured ones on average, but the eight deeper than 0.1 eV were 0.3 off and the worst 1.2; those tests had no relaxation in the hybrid."}, "notes": ["Charges from +1 to −3 were calculated, in a supercell of 70 atoms whose images lie 9.7 Å apart. There, at one mean-value k-point, away from Γ, VASP relaxed 39 defect structures with PBEsol, and then, with r²SCAN, the best at each charge that the defect held. A relaxation stops, often at its first step in the second functional, once it is predicted to gain under 4 meV more in the first or 8 meV in the second, and that gain is counted. One that runs out of steps may have up to 50 meV left. The size correction (after Kumagai and Oba) uses a static permittivity of 20 to 47 by axis.", "Each charge's spin was chosen in PBEsol, at a k-point that splits degenerate levels, so a higher one may be the true one. Only the nearest neighbours are listed, so longer bonds may be left out.", "The remaining notes are on the crystal's structure and ground state.", "In a wide-gap oxide of Ti, V, Nb, Ta, Mo or W, the gap in r²SCAN is typically 0 to 15% below the measured edge of absorption, by our tests."], "caution": "Some of these results are doubtful; see the notes after them.", "structure": {"cell": {"a": 12.82, "b": 4.867, "c": 5.534, "beta": 103.83}, "sites": [["Ta", "8f", 0.1403, 0.2463, 0.2653], ["O", "4e", 0, 0.1032, 0.25], ["O", "8f", 0.1103, 0.4452, 0.975], ["O", "8f", 0.2049, 0.0707, 0.6276]], "relaxed_in": "r²SCAN", "starting_structure": "a calculated one from the Open Quantum Materials Database"}, "values": {"host_band_gap_eV": 4.7, "stable_charges": [1, 0, -1, -2, -3], "transition_levels": [{"charges": "+1/0", "above_valence_band_eV": 2.84, "below_conduction_band_eV": 1.86}, {"charges": "0/-1", "above_valence_band_eV": 3.43, "below_conduction_band_eV": 1.27}, {"charges": "-1/-2", "above_valence_band_eV": 3.61, "below_conduction_band_eV": 1.09}, {"charges": "-2/-3", "above_valence_band_eV": 4.65, "below_conduction_band_eV": 0.06}], "capture_of_a_carrier": {"charge_before": 0, "captures": "hole", "zero_phonon_line_eV": 2.84, "relaxation_energy_eV": 1.04, "mean_phonon_energy_meV": 84, "huang_rhys_factor": 12.3, "classical_barrier_to_nonradiative_capture_eV": 0.79, "emission_peak_if_radiative_eV": 1.81, "emission_width_at_300_K_eV": 0.72}}, "ground_state": {"method": "r²SCAN", "program": "our DFT code", "energy_above_hull_meV_per_atom": 0, "magnetic_order": "none"}, "notes_on_the_results": {"notes": ["VASP then relaxed the perfect cell and five of the defect's structures in HSE06, on the same lattice. The perfect cell's atoms moved by up to 0.04 Å, which gained 0.08 eV, and the defect's structures were given the same moves beforehand. The valence-band top is the perfect cell's highest level, moved by r²SCAN's step from its k-point to the true top. The gap of 4.70 eV is HSE06's by our DFT code on r²SCAN's structure, plus the 0.01 eV by which relaxing widened it at the cell's k-point. These values leave out spin–orbit coupling, which narrows the ground state's gap by 0.04 eV.", "With r²SCAN, VASP also ran the states that are stable or nearly so in a larger supercell, of 168 atoms whose images lie 12.8 Å apart, but at a charge of −3, a carrier that was held in the first cell didn't stay localised there. So they all keep the first cell's energies, of which that state's is less sure than usual.", "As the Fermi level rises through the gap, the defect's charge goes from +1 to 0, then −1, then −2, then −3. (+1/0) lies 2.84 eV above the valence-band top and 1.86 eV below the conduction-band bottom. (0/−1) lies 3.43 eV above the valence-band top and 1.27 eV below the conduction-band bottom. (−1/−2) lies 3.61 eV above the valence-band top and 1.09 eV below the conduction-band bottom. (−2/−3) lies 4.65 eV above the valence-band top and 0.06 eV below the conduction-band bottom.", "Counting from the valence-band top, the study from r²SCAN's energies, in HSE06's gap of 4.69 eV on r²SCAN's structure, has (+1/0) at 3.04 eV; (0/−1) at 3.50 eV; (−1/−2) at 3.66 eV; (−2/−3) at 4.56 eV.", "At a charge of +1, it has 6 O at 1.71 to 2.14 Å, where Ta had 6 O at 1.83 to 2.15 Å. At a charge of 0, with one unpaired electron and 80% of the atoms' spin on one Mo, it has 6 O at 1.71 to 2.13 Å, where Ta had 6 O at 1.83 to 2.15 Å. At a charge of −1, with two unpaired electrons and 86% of the atoms' spin on one Mo, it has 6 O at 1.84 to 2.14 Å, where Ta had 6 O at 1.83 to 2.15 Å. At a charge of −2, with three unpaired electrons and 85% of the atoms' spin on one Mo, it has 6 O at 1.97 to 2.15 Å, where Ta had 6 O at 1.83 to 2.15 Å. At a charge of −3, with two unpaired electrons and 76% of the atoms' spin on one Mo, it has 6 O at 2.00 to 2.14 Å, where Ta had 6 O at 1.83 to 2.15 Å, and lies 0.3 Å off the site.", "The defect's own relaxation in HSE06 gained 0.02 eV at +1, 0.01 eV at 0, 0.01 eV at −1, 0.04 eV at −2 and 0.05 eV at −3.", "At a charge of 0 the defect can capture a hole from the valence-band top, which frees 2.84 eV. The atoms then move, by 2.2 amu^½ Å in mass-weighted distance, and give 1.04 eV to phonons, so the emission peaks at 1.81 eV. Of that relaxation, 0.36 eV is the correction for the cell's size, mostly for the ions' polarisation beyond it. The motion and its forces are only those within the cell. By the forces that set off that motion, the phonons' mean energy is 84 meV, and so the Huang–Rhys factor is 12. That makes the band 0.69 eV wide at half its height in the cold, and 0.72 eV at 300 K. The two states' parabolas cross 0.79 eV up, which is the classical barrier to capture without light. Any error in HSE06's gap passes into these energies. Stiff modes rule the phonons' mean energy, so the Huang–Rhys factor is a lower bound. In our one test, HSE06 put the emission of C in GaN 0.6 eV too low.", "Where Mo has a partly filled d or f shell, its levels are less sure, since its starting structures and spins are r²SCAN's, and a hybrid too can misplace such a shell. That near the conduction-band bottom, and at so high a charge, (−2/−3) may not lie in the gap at all, given the error of the correction for the cell's size.", "The charge −1 is stable by only 0.09 eV, which is within this method's error, so it may not be stable at all. In such a compound of Ta, HSE06's gap may be too wide as well as too narrow, and the levels' depths err with it."]}, "run_times": {"this_property": ["Our DFT code, r²SCAN single point (14 atoms, 60 k-points): 4 s on 4 vCPUs (AMD EPYC).", "Our DFT code, HSE06 single point with band energies (14 atoms, 36 k-points, bands at 7 k-points): 61 s on 16 vCPUs (AMD EPYC).", "Our DFT code, r²SCAN single point with band energies (14 atoms, 120 k-points, bands at 4 k-points): 8 s on 4 vCPUs (AMD EPYC).", "Our DFT code, r²SCAN DFPT Γ-point phonons, permittivity and Born charges with their ground state (14 atoms, 60 k-points, 60-point k-mesh for the density and further k-points of its own for the field's response): 23 s on 16 vCPUs (AMD EPYC).", "pydefect, finite-size charge corrections, 51 runs: 1 to 3 s each on 4 vCPUs (AMD EPYC), summing to 1.7 min.", "Its runs, timed or not, include those on the perfect crystal, and the semilocal search for the defect's structures."]}}